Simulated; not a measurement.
{"formula": "Sc3Zn2Al3", "space_group": "Cmcm", "property": "electric field gradients and quadrupole couplings", "method": {"name": "r²SCAN", "program": "dft", "known_error": "In our tests on 74 crystals, none a known magnet or with a U, 83 quadrupole couplings lay typically 10% from the measured ones, but small ones can be far off, and in four salts with nearly degenerate d orbitals Fe's Mössbauer splittings were mostly 1.6 to 3 times too large."}, "notes": ["The gradients are for atoms at rest. Vzz is the tensor's principal value of largest size. A coupling is the size of eQVzz/h, for the isotope's tabulated quadrupole moment Q (Stone, IAEA, INDC(NDS)-0833, 2021). A site's number counts its element's sites in the structure's order.", "The gradients are those of the magnetic state, whose order, uneven filling of the orbitals or slight distortion can give a site a gradient or an asymmetry that the structure's symmetry forbids. Where it makes a site's atoms differ, the largest is given. An NQR line leaves out the hyperfine field of that order, which would split it."], "caution": "Some of these results are doubtful; see the notes after them.", "values": {"sites": {"Sc1": {"Vzz_1e21_V_per_m2": 2.41, "asymmetry": 0.19, "isotope": "45Sc", "quadrupole_coupling_size_MHz": 12.8, "highest_NQR_line_MHz": 2.74}, "Sc2": {"Vzz_1e21_V_per_m2": -1.76, "asymmetry": 0.81, "isotope": "45Sc", "quadrupole_coupling_size_MHz": 9.34, "highest_NQR_line_MHz": 1.86}, "Zn": {"Vzz_1e21_V_per_m2": 3.26, "asymmetry": 0.09, "isotope": "67Zn", "quadrupole_coupling_size_MHz": 9.61, "highest_NQR_line_MHz": 2.88}, "Al1": {"Vzz_1e21_V_per_m2": 1.41, "asymmetry": 0.85, "Vzz_axis": "along c", "isotope": "27Al", "quadrupole_coupling_size_MHz": 5.01, "highest_NQR_line_MHz": 1.36}, "Al2": {"Vzz_1e21_V_per_m2": 1.67, "asymmetry": 0.23, "Vzz_axis": "at 79° to its shortest bond (to Zn)", "isotope": "27Al", "quadrupole_coupling_size_MHz": 5.94, "highest_NQR_line_MHz": 1.76}}}, "structure": {"cell": {"a": 4.227, "b": 10.1, "c": 13.974}, "sites": [["Sc", "4c", 0, 0.1527, 0.25], ["Sc", "8f", 0, 0.418, 0.1113], ["Zn", "8f", 0, 0.2889, 0.6053], ["Al", "4c", 0, 0.8638, 0.25], ["Al", "8f", 0, 0.1163, 0.0412]], "relaxed_in": "r²SCAN", "starting_structure": "a calculated one from the Alexandria database"}, "ground_state": {"method": "r²SCAN", "program": "dft", "energy_above_hull_meV_per_atom": 47, "magnetic_order": "ferromagnetic", "kind_of_order_is_decided_in_this_method": false}, "notes_on_the_results": {"notes": ["By Löwdin's projections, Al1's p orbital along the axis of Vzz holds 0.90 electrons, and the two across it 1.03 each on average; Al2's p orbital along the axis of Vzz holds 0.92 electrons, and the two across it 1.02 each on average. These counts move charge from anions to cations, so they compare only between sites with like neighbours, and to about 0.03 electron. In our tests an imbalance of under 0.2 electron followed the gradient poorly.", "At Sc1, Sc2 and Zn, a coarser mesh of k-points may change the gradient by up to a quarter, or by 0.04 × 10²¹ V/m² where it is small.", "Where the asymmetry is near 1, Vzz's sign and axis say little.", "The remaining notes are on the crystal's structure and ground state.", "The magnetic order is undecided, since a rougher run with opposed spins, which are slight within the atomic spheres, ended near or below parallel spins and wasn't followed up. DFT often gives a metal weak moments that the real one lacks, so this one's may not be real."]}, "run_times": {"this_property": ["r²SCAN single point with electric field gradients, 2 runs (16 atoms, spin-polarised): 41 s (324 k-points) and 72 s (768 k-points) on 16 vCPUs (AMD EPYC).", "r²SCAN single point (16 atoms, 324 k-points, spin-polarised): 48 s on 16 vCPUs (AMD EPYC).", "Together these used 43 vCPU-minutes."]}}